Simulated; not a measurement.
{"formula": "Cu3Sn", "space_group": "Fm-3m", "property": "phonon-limited electrical resistivity", "method": {"name": "An attempt at harmonic phonons and their coupling to the electrons by linear response in PBEsol, with spin–orbit coupling", "program": "dft", "known_error": "In our tests on 16 heavy metals it gave 0.6 to 1.3 times the measured resistivities, and typically 0.85 times."}, "notes": ["The second relaxation has no spin–orbit coupling.", "It's in PBEsol since the DFT code's linear response in r²SCAN doesn't take spin–orbit coupling.", "The remaining notes are on the crystal's structure and ground state.", "r²SCAN puts grey tin, the reference for Sn, about 0.1 eV per atom too far below white tin, the metal (against the real difference in Mehl et al., arXiv:2010.07168). So a metal's formation energy can be about 0.1 eV too high for each Sn atom, as our fit to measured intermetallics also finds, with a wide scatter. That changes its energy above the hull only where elemental Sn is a competing phase."], "caution": "The crystal's structure or ground state is in some doubt; see the notes after the results.", "structure": {"cell": {"a": 6.082}, "sites": [["Cu", "4a", 0, 0, 0], ["Cu", "8c", 0.25, 0.25, 0.25], ["Sn", "4b", 0.5, 0.5, 0.5]], "relaxed_in": "r²SCAN", "starting_structure": "a calculated one from the Materials Project"}, "values": {"resistivity_300K_microohm_cm": null}, "ground_state": {"method": "r²SCAN", "program": "dft", "energy_above_hull_meV_per_atom": 89, "magnetic_order": "none"}, "notes_on_the_results": {"notes": ["No value is given. In PBEsol it has an imaginary harmonic phonon, of 5.2i meV at q = (0.67, 0, 0) in the reciprocal axes of the cell that is given. The crystal may distort, or be held by its atoms' own motion, or the functional may be wrong. Over the two modes of that frequency, Cu has 77% of the atoms' mean square displacement and Sn 23%. Of the mean square motion between Cu and its nearest neighbours (Cu and Sn), 7% is along the bonds and the rest across them. The run stops at the first phonon past about 2.5i meV, so any that it hadn't reached may be more strongly imaginary. For the linear response, the crystal was first relaxed again in PBEsol, where its volume is 1.4% smaller.", "The remaining notes are on the crystal's structure and ground state.", "Another structure of this formula, one from the Materials Project in space group P6_3/mmc, lies 62 meV per atom below the crystal."]}, "run_times": {"this_property": ["PBEsol single point (4 atoms, 6×6×6 k-mesh): 3 s on 4 vCPUs (AMD EPYC).", "PBEsol relaxation, 2 runs (4 atoms, 5 steps): 8 s (9×9×9 k-mesh) and 11 s (16×16×16 k-mesh) on 4 vCPUs (AMD EPYC).", "PBEsol+SOC DFPT electron–phonon coupling with its ground state, Boltzmann resistivity and Eliashberg equations, stopped early after an imaginary phonon (4 atoms, 9×9×9 k-mesh, 3×3×3 q-mesh): 5.0 min on 60 vCPUs (Intel Xeon).", "Together these used 5.1 vCPU-hours."]}}